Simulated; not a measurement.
{"property": "how strain changes a hop's barrier", "host": "orthorhombic Si2N2O", "formula": "Si2N2O", "defect": "an interstitial Al", "symbol": "Al_i", "method": "Plane-wave PAW DFT, in a supercell of 160 sites with one k-point away from Γ, Gaussian smearing of 0.01 eV and no symmetry, at 0 K and without vibrations, dispersion or spin–orbit coupling. The starts are the lowest form and the highest saddle of the lowest path for long-range travel that a search with elastic bands had found in r²SCAN, without strain and with an older build. r²SCAN relaxed the atoms to 0.005 eV/Å without strain, and to 0.01 at each strain of the series. The saddle, to twice those forces, came from a minimum-mode search that tested its curvature and order once but not its ends, and was mostly followed by relaxations across that mode and our own Newton steps along it. HSE06 and PBEsol each moved the atoms again, without strain. Each method has its own lattice and elastic constants, and its cutoff's middle is 570 eV in r²SCAN, 510 eV in HSE06 and 510 eV in PBEsol. Each relaxed cell was searched for lower electronic states. A strained one starts from the unstrained structure and magnetic order, so another form may come lower under strain. Dipoles come from the stress less the perfect supercell's, averaged over the defect's own symmetry. Charged formation energies have Kumagai and Oba's correction, with r²SCAN's static permittivity and its slope in the strain. Their dipoles take the band edge's own slope, in place of the program's estimated offset. A barrier is a plain difference of energies.", "known_error": "This kind missed its check against measurements. The main methods missed five measured migration volumes, all small, by 93% of their mean size on average. Only one was in a host with a gap, germanium, where r²SCAN has the right sign but over twice the size. No saddle's anisotropy was checked. A migration volume can depend on the supercell's size, mostly in oxides and Ge. In r²SCAN a larger supercell changed 13 of 77 migration volumes by over 10% and 0.5 Å³, with a median of 19% among those. Ten of them were among the 32 in oxides, and two among the five in Ge.", "definitions": "Strain and stress are positive in tension. The conventional cell's a lies along x and its b in the plane of x and y, and tensors are listed as xx, yy, zz, yz, xz and xy. The elastic dipole is minus the formation energy's slope in the strain, with the atoms' chemical potentials fixed. The relaxation volume is that energy's slope in the pressure, where 1 Å³ is 6.24 meV/GPa. It's the crystal's change of volume at a fixed number of sites. An atom's listed neighbours are only its nearest, and may leave out bonds that are over about a tenth longer. A charged defect's values depend on where its electrons go, and have the Fermi level tied to the valence band's top unless they name the conduction band. Where a strain splits either edge, dipoles and slopes take its mean. The barrier is the saddle's energy over the lowest form's, which needn't lie beside it, and leaves out the defect's formation. The migration dipole is the saddle's less the mean over the lowest form's orientations, and a positive migration volume means that pressure raises the barrier. Under biaxial strain the crystal is a film on the named plane with a free face, and under uniaxial stress a bar along the named direction with free sides, both by linear elasticity.", "notes": ["This charge needn't be the stable one at a given Fermi level.", "Without strain, one such path runs only along one line, or any equivalent one, and the search found none as low that spreads further.", "In r²SCAN a first series tipped the lowest form into a form that is 0.02 eV lower even without strain, and all its values are for that form.", "At a biaxial strain of +2% in r²SCAN, the saddle may have changed its form, as an atom moved 0.32 Å."], "host_crystal": {"space_group": "Cmc2_1", "a_b_c_Å": {"r²SCAN": [8.885, 5.501, 4.856], "HSE06": [8.887, 5.506, 4.857], "PBEsol": [8.92, 5.517, 4.864]}, "volume_per_atom_Å3": {"r²SCAN": 11.87, "HSE06": 11.88, "PBEsol": 11.97}, "bulk_modulus_GPa": {"r²SCAN": 134, "HSE06": 143, "PBEsol": 123}, "elastic_constants_in_r²SCAN_GPa": {"C11": 322, "C12": 78, "C13": 51, "C22": 245, "C23": 31, "C33": 338, "C44": 144, "C55": 64, "C66": 79}, "band_gap_eV": {"r²SCAN": 5.63, "HSE06": 6.59, "PBEsol": 4.95}, "gap_under_pressure_meV_per_GPa": {"r²SCAN": 66.4, "HSE06": 57.8, "PBEsol": 64.8}}, "lowest_form": {"charge": 3, "net_spin_μB": 0, "structure_in_r²SCAN": {"point_group_within_0.1_Å": "m", "in_words": "One Al lies between the sites, with 2 O at 1.92 to 1.97 Å and 2 N at 2.05 to 2.06 Å. The host's other largest moves are O by 0.54 Å, O by 0.38 Å, N by 0.33 Å and N by 0.33 Å.", "nearest_atoms_Å": ["Al 0.00 0.00 0.00", "O 0.00 0.62 1.82", "O 0.00 -1.96 -0.10", "N 1.67 1.00 -0.64", "N -1.67 1.00 -0.64"]}, "Bader_charges_and_volumes_in_r²SCAN": "Al +2.53 e and 4.4 Å³; the perfect host's N -2.41 e and 17.5 Å³; the perfect host's O -1.70 e and 17.9 Å³; the perfect host's Si +3.26 e and 3.0 Å³", "elastic_dipole_eV": {"r²SCAN": [-21.8, -24.4, -19.5, -1.4, 0.0, 0.0], "HSE06": [-21.1, -23.1, -19.4, -1.4, 0.0, 0.0], "PBEsol": [-22.2, -23.6, -19.3, -1.3, 0.0, 0.0]}, "relaxation_volume_Å3": {"r²SCAN": -26.6, "HSE06": -23.9, "PBEsol": -28.4}, "relaxation_volume_with_the_Fermi_level_at_the_conduction_band_Å3": {"r²SCAN": 5.4, "HSE06": 3.9, "PBEsol": 2.7}}, "saddle": {"charge": 3, "net_spin_μB": 0, "structure_in_r²SCAN": {"point_group_within_0.1_Å": "m", "in_words": "One Al lies between the sites, with 2 O at 1.80 to 1.83 Å. The host's other largest moves are O by 0.44 Å, N by 0.42 Å and N by 0.40 Å.", "nearest_atoms_Å": ["Al 0.00 0.00 0.00", "O 0.02 -1.29 1.25", "O 0.01 1.63 -0.83", "N -2.11 -0.18 0.69", "N 2.14 -0.18 0.69"]}, "Bader_charges_and_volumes_in_r²SCAN": "Al +2.50 e and 5.3 Å³", "elastic_dipole_eV": {"r²SCAN": [-20.2, -3.2, -6.4, 0.1, 0.0, 0.0], "HSE06": [-20.2, -3.2, -7.0, 0.3, -0.2, 0.0], "PBEsol": [-20.4, -2.6, -5.6, 0.1, 0.0, 0.0]}, "relaxation_volume_Å3": {"r²SCAN": -10.4, "HSE06": -9.9, "PBEsol": -10.8}, "relaxation_volume_with_the_Fermi_level_at_the_conduction_band_Å3": {"r²SCAN": 21.5, "HSE06": 17.9, "PBEsol": 20.4}}, "hop": {"largest_moves_between_its_ends": "Al by (0.0, -2.6, -2.4) Å", "barrier_eV": {"r²SCAN": 0.82, "HSE06": 0.73, "PBEsol": 0.79}, "migration_dipole_eV": {"r²SCAN": [1.5, 21.1, 13.0, 0.1, 0.0, 0.0], "HSE06": [0.8, 19.8, 12.4, 0.3, -0.2, 0.0], "PBEsol": [1.8, 20.9, 13.7, 0.1, 0.0, 0.0]}, "migration_volume_Å3": {"r²SCAN": 16.1, "HSE06": 13.9, "PBEsol": 17.6}, "slopes_of_the_barrier": {"meV_per_%_of_biaxial_strain": {"(0 0 1)": {"r²SCAN": -195, "HSE06": -170, "PBEsol": -193}}, "meV_per_%_of_strain_under_uniaxial_stress": {"[1 0 0]": {"r²SCAN": 65, "HSE06": 74, "PBEsol": 61}}}, "classical_rates_with_an_assumed_prefactor_of_1e13_per_s": {"at_400_°C": {"log10_of_hops_per_s": {"r²SCAN": 6.8, "HSE06": 7.6, "PBEsol": 7.1}, "factor_at_1_GPa_of_pressure": {"r²SCAN": 0.18, "HSE06": 0.22, "PBEsol": 0.15}, "range_of_the_methods_in_decades": 0.7}}}, "agreement_of_the_methods": "Each of the defect's volumes and slopes has 3 methods. Of the 7 that aren't close to zero, they agree on every sign, and their range is a median 17% of the largest size.", "series_in_r²SCAN": {"hydrostatic_pressure": {"volume_change_%": [-1.5, 0.0, 1.5], "pressure_GPa": [1.95, 0.0, -2.08], "lowest_form": {"mean_distance_from_Al_to_its_2_nearest_O_Å": [1.931, 1.941, 1.952]}, "saddle": {"mean_distance_from_Al_to_its_2_nearest_O_Å": [1.802, 1.813, 1.819]}, "barrier_eV": [1.038, 0.822, 0.632]}, "biaxial_strain_on_(0 0 1)": {"strain_%": [-2.0, -1.0, 0.0, 1.0, 2.0], "stress_GPa": [-6.44, -3.37, 0.0, 3.68, 7.53], "volume_change_per_unit_strain": 1.76, "lowest_form": {"mean_distance_from_Al_to_its_2_nearest_O_Å": [1.924, 1.931, 1.941, 1.955, 1.972]}, "saddle": {"mean_distance_from_Al_to_its_2_nearest_O_Å": [1.792, 1.802, 1.813, 1.813, 1.806]}, "barrier_eV": [1.295, 1.04, 0.822, 0.642, 0.466]}, "uniaxial_stress_along_[1 0 0]": {"strain_%": [-1.0, 0.0, 1.0], "stress_GPa": [-2.91, 0.0, 2.94], "volume_change_per_unit_strain": 0.57, "lowest_form": {"mean_distance_from_Al_to_its_2_nearest_O_Å": [1.942, 1.941, 1.942]}, "saddle": {"mean_distance_from_Al_to_its_2_nearest_O_Å": [1.819, 1.813, 1.806]}, "barrier_eV": [0.761, 0.822, 0.891]}}, "run_times": ["r²SCAN relaxation and search for lower states of the perfect supercell, in the DFT code (160 atoms): 101 s on 8 vCPUs (AMD EPYC).", "r²SCAN relaxation and search for lower states, in the DFT code, 2 runs (161 atoms): 164 to 481 s each on 8 vCPUs (AMD EPYC 9755, Intel Xeon).", "r²SCAN relaxations and searches for lower states under strain of the perfect supercell, in the DFT code, 3 runs (160 atoms): 156 to 574 s each on 8 vCPUs (AMD EPYC).", "r²SCAN relaxations and searches for lower states under strain, in the DFT code, 2 runs (161 atoms): 1,163 to 1,179 s each on 8 vCPUs (AMD EPYC 9755).", "r²SCAN saddle search and search for lower states, in the DFT code (161 atoms): 918 s on 8 vCPUs (AMD EPYC 9755).", "r²SCAN saddle searches and searches for lower states under strain, in the DFT code (161 atoms): 3,064 s on 8 vCPUs (AMD EPYC 9755).", "HSE06 relaxation and search for lower states of the perfect supercell, in the DFT code (160 atoms): 24 s on one H200.", "HSE06 relaxation and search for lower states, in the DFT code (161 atoms): 24 s on one H100.", "HSE06 saddle search and search for lower states, in the DFT code (161 atoms): 32 s on one H100.", "PBEsol relaxation and search for lower states of the perfect supercell, in the DFT code (160 atoms): 53 s on 8 vCPUs (AMD EPYC).", "PBEsol relaxation and search for lower states, in the DFT code (161 atoms): 76 s on 8 vCPUs (AMD EPYC 9755).", "PBEsol saddle search and search for lower states, in the DFT code (161 atoms): 163 s on 8 vCPUs (AMD EPYC 9755)."]}